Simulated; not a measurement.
{"film": "amorphous In–Zn oxide (In:Zn = 1:3)", "defect": "one added H", "method": "Plane-wave PAW DFT in VASP 6.6.1, with the potentials In_d, Ga_d_GW, Zn, O and H, at 450 eV, in a periodic amorphous cell of about 72 metal atoms, made self-consistent at the one k-point (¼, ¼, ¼). Each run begins with a rough one in PBEsol, which in a charged cell gives a BRMIX warning, as it starts from neutral atoms. Every run is a single point at a structure that r²SCAN relaxed in our DFT code, in a cell that a learned potential had quenched. A defect's structure is a minimum from a search about one site. It needn't be the lowest there, nor its charge the stable one. The cell has one defect for about 100 O, and a uniform background cancels any charge. Its O are matched to the perfect film's by the least movement, which also names any vacant site, and a distance from the defect is from the nearest of that site and its H. r²SCAN and LAK are meta-GGAs, and HSE06 is a screened hybrid. A quadrupole coupling, as NMR sees it, is C_Q = eQV_zz/h, where V_zz is the largest principal value in size of the electric field gradient at the nucleus, with the atoms at rest and no spin. η is that tensor's asymmetry, from 0 to 1, and near 1 the sign of C_Q means little. Q is 2.85783 for ²H, −25.58 for ¹⁷O, 772 for ¹¹⁵In, 107 for ⁷¹Ga and 122 for ⁶⁷Zn, in mb (Pyykkö, Mol. Phys. 116, 1328, 2018), the last good to 8%. The cores are frozen, so their polarisation is left out. The atoms described are any H, any hydroxyl's O, the nearest metal to any H on metal and, where electrons are trapped, the nearby metal or pair of metals whose spheres gain most s electrons in r²SCAN. Beside an H, those must also match the metals that hold the electrons in our DFT code. If that leaves no O or no metal, the most changed one is added, which is that within 4 Å whose 1s level the defect moves most, up or down. In, Ga and Zn count as bonded to O within 2.65, 2.35 and 2.5 Å, and to H within 2.45, 2.2 and 2.25, and H to O within 1.3.", "film's_making": "The film is modelled by 7 cubic, periodic and stoichiometric cells of 153 atoms, with no surface and no hydrogen of their own. A learned potential cooled each from a melt, at 30 K/ps from 1,900 to 700 K, at no pressure. Most compositions were cooled more slowly, but those like this one then tend to crystallise. 3 more of this film's cells were dropped for beginning to crystallise. r²SCAN relaxed the cells to zero pressure, though a cube keeps a shear stress of about 1 GPa, and aged them: it put a vacancy (neutral, and +2) or a proton at each O, or a hydride beside each metal atom, relaxed, undid that and relaxed again, and kept any form that was over 0.04 eV lower with no O–O or metal–metal bond. A wider search can still find lower ones. A sputtered or ALD film isn't made so, and its structure may differ.", "known_errors": "Against PySCF's r²SCAN with all electrons in 11 small molecules, the gradients at In, Ga and Zn were on average 10 to 12% too small with the usual potentials, and 2 to 4% with semicore ones, which free the next s and p shells. With either they were about 4% too small at O, and 3% too large at H. In four cells of amorphous InGaZnO₄, semicore potentials raised In's by 10%, Ga's by 9% and Zn's by 4%. No value here is corrected for that. In five defects' cells with the usual potentials, a cutoff of 600 eV or four k-points moved an element's in r²SCAN by under 1% on average. No larger cell was tried, and no second code has repeated a film.", "lab_check": "Against seven measured couplings of Zn, Ga and O in crystalline oxides and hydroxides, r²SCAN's median miss was 20%, which misses our bar of 15%, LAK's 20% and HSE06's 18%. r²SCAN's were 20 to 26% too small at three Ga, 43% at the one Zn, and up to 17% too large at three O. With semicore potentials, which we tried afterwards, its median miss was 18%. We found none at In or H, or in a film.", "series": "Quadrupole couplings: added H atoms in amorphous In–Zn oxide (In:Zn = 1:3)", "cell": {"name": "cell 1, site 89", "atoms_with_no_defect": "In18 Zn54 O81", "side_Å": 12.35, "film's_density_g/cm³": 6.03}, "charge": "−1", "hydrogen_is": "a hydroxyl", "atoms_within_4_Å_of_the_defect_or_described_below,_by_their_numbers_in_this_cell,_xyz_in_Å": "H 153: 0.00 0.00 0.00; O 145: -0.35 0.17 -0.91; Zn 30: 0.55 1.27 1.49; Zn 67: 0.36 -1.07 1.84; O 126: -0.73 -2.33 0.58; Zn 44: -1.89 1.52 -0.96; In 13: -1.69 -1.57 -1.24; Zn 24: 1.22 -0.64 -2.30; O 99: 1.99 1.81 0.24; O 78: 2.36 -1.40 -0.84; Zn 33: 0.92 2.49 -1.37; Zn 39: 3.09 0.25 -0.09; O 111: -0.55 -1.21 -3.15; O 76: -0.54 3.00 1.57; O 137: 1.66 1.37 -2.71; O 104: -2.88 0.18 -1.92; O 97: -0.96 3.05 -1.62; In 9: 1.77 -3.16 0.26; O 89: 1.87 -2.30 2.19; O 73: -0.71 -1.39 3.44; O 79: -2.96 2.35 0.44; O 131: -3.49 -1.05 1.20; O 121: 0.87 1.33 3.50", "about_this_form": ["In r²SCAN this form's highest filled level lies over the conduction edge or within 0.3 eV of it, so in a larger cell the band may take its electrons.", "Its H is bonded as at charge +1, and metals nearby trap the two further electrons. Except in Ga-rich films with no In, such forms nearly always lie over their site's form at +1 in HSE06, even with the Fermi level at the conduction edge."], "nuclei": [{"nucleus": "²H of atom 153", "is": "a hydroxyl's H", "neighbours_(and_how_many_O_each_metal_has)": "nearest O at 0.989 and 2.51 Å; its O has Zn at 2.05 Å (4 O), In at 2.21 Å (6 O), Zn at 2.25 Å (5 O)", "C_Q_MHz": {"r²SCAN": 0.233, "LAK": 0.228, "HSE06": 0.232}, "η": {"r²SCAN": 0.06, "LAK": 0.07, "HSE06": 0.07}}, {"nucleus": "¹⁷O of atom 145", "is": "a hydroxyl's O", "neighbours_(and_how_many_O_each_metal_has)": "Zn at 2.05 Å (4 O), In at 2.21 Å (6 O), Zn at 2.25 Å (5 O); H at 0.989 Å", "from_the_defect_Å": 0.99, "in_the_perfect_film": "Zn at 1.94 Å (4 O), Zn at 1.98 Å (4 O), Zn at 2.01 Å (4 O), In at 2.40 Å (6 O)", "moved_from_there_Å": 1.11, "in_the_perfect_film_in_r²SCAN": {"C_Q_MHz": 5.18, "η": 0.83}, "C_Q_MHz": {"r²SCAN": -4.65, "LAK": -4.88, "HSE06": -4.41}, "η": {"r²SCAN": 0.31, "LAK": 0.27, "HSE06": 0.3}}, {"nucleus": "⁶⁷Zn of atom 67", "is": "a metal with a share of the trapped electrons", "neighbours": "O at 1.95, 1.97 and 2.10 Å; nearest metal Zn at 2.37 Å", "from_the_defect_Å": 2.16, "in_the_perfect_film": "O at 1.94, 1.96, 1.98 and 2.03 Å; nearest metal Zn at 2.62 Å", "moved_from_there_Å": 0.4, "s_electrons_gained_in_r²SCAN": 0.1, "in_the_perfect_film_in_r²SCAN": {"C_Q_MHz": -15.4, "η": 0.5}, "C_Q_MHz": {"r²SCAN": 13.8, "LAK": 14.7, "HSE06": -15.7}, "η": {"r²SCAN": 0.89, "LAK": 1.0, "HSE06": 0.94}}, {"nucleus": "⁶⁷Zn of atom 30", "is": "a metal with a share of the trapped electrons", "neighbours": "O at 1.99, 2.04 and 2.05 Å; nearest metal Zn at 2.37 Å", "from_the_defect_Å": 2.03, "in_the_perfect_film": "O at 1.93, 1.94, 1.99 and 2.07 Å; nearest metal Zn at 2.62 Å", "moved_from_there_Å": 0.3, "s_electrons_gained_in_r²SCAN": 0.1, "in_the_perfect_film_in_r²SCAN": {"C_Q_MHz": 12.3, "η": 0.1}, "C_Q_MHz": {"r²SCAN": 17.4, "LAK": 18.2, "HSE06": 18.7}, "η": {"r²SCAN": 0.33, "LAK": 0.38, "HSE06": 0.39}}], "other_atoms_within_4_Å": {"columns": "the atom (and its neighbours), its distance from the defect in Å, C_Q in MHz in the perfect film in r²SCAN, the same here in r²SCAN, LAK and HSE06, and η here in r²SCAN", "rows": ["O 126 (In2Zn2) 2.51 -1.49 1.70 1.71 1.94 0.79", "Zn 44 (4 O) 2.61 -10.8 27.1 27.6 27.5 0.53", "In 13 (6 O) 2.61 -227 174 171 183 0.51", "Zn 24 (5 O, was 4 O) 2.68 20.7 -10.5 -10.8 -11.0 0.87", "O 99 (InZn3) 2.70 1.77 1.61 1.42 1.67 0.60", "O 78 (InZn3) 2.87 3.14 3.11 2.96 3.30 0.51", "Zn 33 (4 O) 2.98 34.1 32.8 33.6 33.2 0.44", "Zn 39 (4 O) 3.11 -10.9 -11.6 -11.9 -12.1 0.71", "O 111 (InZn3) 3.42 4.44 3.39 3.23 3.50 0.22", "O 76 (InZn3) 3.43 -2.86 -2.29 -2.16 -2.42 0.41", "O 137 (InZn3) 3.46 1.92 2.38 2.28 2.45 0.47", "O 104 (In2Zn2) 3.46 -1.79 1.18 1.09 1.21 0.57", "O 97 (Zn4) 3.58 -1.46 -1.18 -1.09 -1.22 0.41", "In 9 (5 O) 3.63 218 240 239 253 0.67", "O 89 (InZn3) 3.68 4.54 3.20 3.01 3.27 0.77", "O 73 (InZn3) 3.78 3.29 2.55 2.40 2.63 0.39", "O 79 (Zn4) 3.80 1.88 1.99 1.98 2.01 0.38", "O 131 (In2Zn) 3.83 -4.70 -4.26 -4.03 -4.44 0.91", "O 121 (InZn3, was Zn4) 3.84 -2.26 3.28 3.20 3.50 0.27"]}, "run_times": ["r²SCAN ground state, with core levels and field gradients, in VASP, 2 runs (153 to 154 atoms): 464 to 554 s each on 16 vCPUs (AMD EPYC).", "LAK ground state, with core levels and field gradients, in VASP (154 atoms): 644 s on 16 vCPUs (AMD EPYC).", "HSE06 ground state, with core levels and field gradients, in VASP (154 atoms): 2,943 s on 16 vCPUs (AMD EPYC)."]}